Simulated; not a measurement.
{"formula": "BaWN3", "space_group": "C2/m", "property": "refractive index and optical absorption", "method": {"name": "r²SCAN by independent particles, moved to HSE06's gap, without excitons, local fields, phonons or spin–orbit coupling", "program": "dft", "known_error": "In our tests on 54 crystals with direct gaps over 1.2 eV, it missed the refractive index measured below the gap by 3% on average, while Abbe numbers were about a quarter too high, and absorption near the edge was often only half the measured."}, "notes": ["If p, d or f levels of W form a band edge, spin–orbit coupling mixes them, which can brighten a weak or forbidden transition, though not one that parity forbids, and can shrink the spread between polarisations.", "The onsets share the error of HSE06's gap. In our tests on 150 semiconductors to which it gave 1 to 4 eV, HSE06 missed the measured gap by 0.3 eV on average, and was up to about 1 eV too narrow in ionic ones.", "Coordinates of k are in the reciprocal axes of the conventional cell.", "The remaining notes are on the crystal's structure and ground state.", "The gap in r²SCAN is typically 20 to 30% too narrow, by our tests."], "caution": "Some of these results are doubtful; see the notes after them.", "structure": {"cell": {"a": 13.848, "b": 3.894, "c": 6.499, "beta": 105.52}, "sites": [["Ba", "4i", 0.1025, 0, 0.312], ["W", "4i", 0.3396, 0, 0.1194], ["N", "4i", 0.1903, 0, 0.9794], ["N", "4i", 0.3573, 0, 0.4014], ["N", "4i", 0.4656, 0, 0.0536]], "relaxed_in": "r²SCAN", "starting_structure": "a calculated one from the Materials Project"}, "values": {"refractive_index_at_long_wavelengths": 2.75, "electronic_permittivity": 7.55, "refractive_index_at_589_nm": 3.49, "refractive_index_at_589_nm_by_polarisation": {"at 28° from c": 2.75, "along b": 3.45, "at 13° from a": 4.14}, "birefringence_at_long_wavelengths": 0.702, "birefringence_at_589_nm": 1.393, "abbe_number": null, "onset_of_direct_absorption_at_1_per_μm_eV": 2.1, "onset_above_band_gap_eV": 0.06, "onset_of_direct_absorption_at_10_per_μm_eV": 2.42, "direct_absorption_at_589_nm_per_μm": 1.8, "efficiency_of_an_ideal_solar_cell_0.5_μm_thick_by_direct_absorption_percent": 19.9}, "ground_state": {"method": "r²SCAN", "program": "dft", "energy_above_hull_meV_per_atom": 46, "magnetic_order": "none"}, "notes_on_the_results": {"notes": ["Every transition is moved up by 0.63 eV, which makes the least direct gap 2.10 eV, as in HSE06. The band gap in HSE06 is 2.04 eV, and without phonons nothing is absorbed between the two.", "The transition across r²SCAN's least direct gap, at a point near k = (0.45, 0, −0.14), is weak: its Kane energy 2|p|²/m is 0.26 eV, as a mean over polarisations. The first transition at that point whose mean Kane energy is 1 eV or more lies 1.52 eV higher.", "Some polarisation reaches 1 per μm at 2.10 eV, and at 2.41 eV all of them do, a spread of 0.32 eV. The first polarisation lies along b and the last nearly perpendicular to the ab plane, 90° apart.", "Up to 9 eV, the mean ε₂, smoothed by 0.1 eV, has peaks of 7.5 at 2.6 eV, 8.5 at 3.1 eV, 7.0 at 3.9 eV and 6.9 at 5.3 eV.", "Light of 589 nm lies above the direct gap, so the index there is the real part of a complex one, which we haven't tested and which can change fast with the wavelength. The mean index rises by 0.4105 from 656 to 486 nm, for an Abbe number of 6.1, which doesn't count, since the crystal absorbs at or near those wavelengths.", "Sunlight (AM1.5G) offers 13.7 mA/cm² above the band gap of 2.04 eV, of which a film 500 nm thick on a mirror, with no reflection at its front, absorbs 12.5 by direct transitions. With only the radiative loss of a perfect absorber with that gap, a film's efficiency would be 19.9%.", "The remaining notes are on the crystal's structure and ground state.", "Another structure of this formula, one from the Materials Project in space group P2_1/c, lies 9 meV per atom below the crystal."]}, "run_times": {"this_property": ["HSE06 single point with band energies (10 atoms, 135 k-points, bands at 12 k-points): 19 s on 16 vCPUs (AMD EPYC).", "r²SCAN single point with independent-particle optics (10 atoms, 120 k-points, 60-point k-mesh for the optics, 94 bands, k·p interpolation between the k-points): 38 s on 4 vCPUs (AMD EPYC).", "r²SCAN single point with independent-particle optics (10 atoms, 120 k-points, 1 k-point for the optics, 34 empty bands): 12 s on 4 vCPUs (AMD EPYC).", "Together these used 8.4 vCPU-minutes."]}}